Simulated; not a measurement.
{"film": "amorphous In–Ga–Zn oxide (In:Ga:Zn = 2:1:3)", "defect": "one added H", "method": "Plane-wave PAW DFT in VASP 6.6.1, with the potentials In_d, Ga_d_GW, Zn, O and H, at 450 eV, in a periodic amorphous cell of about 72 metal atoms, made self-consistent at the one k-point (¼, ¼, ¼). Each run begins with a rough one in PBEsol, which in a charged cell gives a BRMIX warning, as it starts from neutral atoms. Every run is a single point at a structure that r²SCAN relaxed in our DFT code, in a cell that a learned potential had quenched. A defect's structure is a minimum from a search about one site. It needn't be the lowest there, nor its charge the stable one. The cell has one defect for about 100 O, and a uniform background cancels any charge. Its O are matched to the perfect film's by the least movement, which also names any vacant site, and a distance from the defect is from the nearest of that site and its H. r²SCAN and LAK are meta-GGAs, and HSE06 is a screened hybrid. A quadrupole coupling, as NMR sees it, is C_Q = eQV_zz/h, where V_zz is the largest principal value in size of the electric field gradient at the nucleus, with the atoms at rest and no spin. η is that tensor's asymmetry, from 0 to 1, and near 1 the sign of C_Q means little. Q is 2.85783 for ²H, −25.58 for ¹⁷O, 772 for ¹¹⁵In, 107 for ⁷¹Ga and 122 for ⁶⁷Zn, in mb (Pyykkö, Mol. Phys. 116, 1328, 2018), the last good to 8%. The cores are frozen, so their polarisation is left out. The atoms described are any H, any hydroxyl's O, the nearest metal to any H on metal and, where electrons are trapped, the nearby metal or pair of metals whose spheres gain most s electrons in r²SCAN. Beside an H, those must also match the metals that hold the electrons in our DFT code. If that leaves no O or no metal, the most changed one is added, which is that within 4 Å whose 1s level the defect moves most, up or down. In, Ga and Zn count as bonded to O within 2.65, 2.35 and 2.5 Å, and to H within 2.45, 2.2 and 2.25, and H to O within 1.3.", "film's_making": "The film is modelled by 7 cubic, periodic and stoichiometric cells of 162 atoms, with no surface and no hydrogen of their own. A learned potential cooled each from a melt, at 10 K/ps from 1,900 to 700 K, at no pressure. 3 more of this film's cells were dropped for beginning to crystallise. r²SCAN relaxed the cells to zero pressure, though a cube keeps a shear stress of about 1 GPa, and aged them: it put a vacancy (neutral, and +2) or a proton at each O, or a hydride beside each metal atom, relaxed, undid that and relaxed again, and kept any form that was over 0.04 eV lower with no O–O or metal–metal bond. A wider search can still find lower ones. A sputtered or ALD film isn't made so, and its structure may differ.", "known_errors": "Against PySCF's r²SCAN with all electrons in 11 small molecules, the gradients at In, Ga and Zn were on average 10 to 12% too small with the usual potentials, and 2 to 4% with semicore ones, which free the next s and p shells. With either they were about 4% too small at O, and 3% too large at H. In four cells of amorphous InGaZnO₄, semicore potentials raised In's by 10%, Ga's by 9% and Zn's by 4%. No value here is corrected for that. In five defects' cells with the usual potentials, a cutoff of 600 eV or four k-points moved an element's in r²SCAN by under 1% on average. No larger cell was tried, and no second code has repeated a film.", "lab_check": "Against seven measured couplings of Zn, Ga and O in crystalline oxides and hydroxides, r²SCAN's median miss was 20%, which misses our bar of 15%, LAK's 20% and HSE06's 18%. r²SCAN's were 20 to 26% too small at three Ga, 43% at the one Zn, and up to 17% too large at three O. With semicore potentials, which we tried afterwards, its median miss was 18%. We found none at In or H, or in a film.", "series": "Quadrupole couplings: added H atoms in amorphous In–Ga–Zn oxide (In:Ga:Zn = 2:1:3)", "cell": {"name": "cell 5, site 106", "atoms_with_no_defect": "In24 Ga12 Zn36 O90", "side_Å": 12.71, "film's_density_g/cm³": 6.06}, "charge": "+1", "hydrogen_is": "a hydroxyl", "atoms_within_4_Å_of_the_defect_or_described_below,_by_their_numbers_in_this_cell,_xyz_in_Å": "H 162: 0.00 0.00 0.00; O 147: -0.20 0.13 -0.95; O 103: 0.08 0.07 2.30; Ga 29: -0.34 -1.69 -1.72; O 107: 2.54 0.55 0.11; Zn 44: -0.70 2.31 -1.00; Zn 69: -1.04 1.58 1.87; In 18: 1.85 0.34 -1.94; O 134: 0.26 2.69 0.77; O 79: -2.26 1.81 0.39; Ga 32: 1.94 2.07 1.06; O 146: 1.53 -1.73 -2.00; O 155: -0.97 -2.91 -0.50; O 158: -2.79 -1.10 1.20; Ga 33: -3.23 0.27 0.07; Zn 56: 0.26 -1.67 2.80; O 130: -2.95 -0.87 -1.30; O 106: 1.21 2.38 -2.07; Zn 71: 3.06 -0.37 1.77; O 98: -1.18 -1.37 -3.30; Ga 27: -2.80 -2.53 -0.14", "about_this_form": ["A wider search in r²SCAN has since found a lower form at this site and charge."], "nuclei": [{"nucleus": "²H of atom 162", "is": "a hydroxyl's H", "neighbours_(and_how_many_O_each_metal_has)": "nearest O at 0.975 and 2.30 Å; its O has Ga at 1.98 Å (4 O), Zn at 2.25 Å (5 O), In at 2.29 Å (6 O)", "C_Q_MHz": {"r²SCAN": 0.272, "LAK": 0.272, "HSE06": 0.273}, "η": {"r²SCAN": 0.06, "LAK": 0.06, "HSE06": 0.06}}, {"nucleus": "¹⁷O of atom 147", "is": "a hydroxyl's O", "neighbours_(and_how_many_O_each_metal_has)": "Ga at 1.98 Å (4 O), Zn at 2.25 Å (5 O), In at 2.29 Å (6 O); H at 0.975 Å", "from_the_defect_Å": 0.97, "in_the_perfect_film": "Ga at 1.89 Å (4 O), Zn at 2.07 Å (5 O), Zn at 2.09 Å (4 O), In at 2.20 Å (6 O)", "moved_from_there_Å": 0.2, "in_the_perfect_film_in_r²SCAN": {"C_Q_MHz": 3.39, "η": 0.69}, "C_Q_MHz": {"r²SCAN": -6.22, "LAK": -6.55, "HSE06": -6.18}, "η": {"r²SCAN": 0.74, "LAK": 0.68, "HSE06": 0.74}}, {"nucleus": "⁷¹Ga of atom 29", "is": "the most changed metal within 4 Å", "neighbours": "O at 1.81, 1.83, 1.88 and 1.98 Å; nearest metal In at 2.99 Å", "from_the_defect_Å": 2.44, "in_the_perfect_film": "O at 1.83, 1.86, 1.89 and 1.94 Å; nearest metal In at 2.95 Å", "moved_from_there_Å": 0.35, "in_the_perfect_film_in_r²SCAN": {"C_Q_MHz": 17.3, "η": 0.49}, "C_Q_MHz": {"r²SCAN": 26.3, "LAK": 26.5, "HSE06": 27.3}, "η": {"r²SCAN": 0.5, "LAK": 0.51, "HSE06": 0.51}}], "other_atoms_within_4_Å": {"columns": "the atom (and its neighbours), its distance from the defect in Å, C_Q in MHz in the perfect film in r²SCAN, the same here in r²SCAN, LAK and HSE06, and η here in r²SCAN", "rows": ["O 103 (Zn3) 2.30 4.85 3.62 3.43 3.74 0.83", "O 107 (InGaZn2) 2.60 1.69 -1.84 -1.71 -1.96 0.97", "Zn 44 (5 O) 2.62 -23.3 21.8 22.3 -22.2 0.96", "Zn 69 (4 O) 2.66 -31.7 -22.2 -22.5 -23.3 0.59", "In 18 (6 O) 2.70 -184 -191 -189 -201 0.45", "O 134 (GaZn3) 2.81 4.15 -3.54 -3.46 -3.63 0.42", "O 79 (GaZn3) 2.92 1.76 -1.98 1.95 -2.05 1.00", "Ga 32 (4 O) 3.03 19.1 17.0 17.0 17.7 0.69", "O 146 (In3Ga) 3.06 3.22 3.52 3.28 3.70 0.48", "O 155 (InGa2) 3.11 5.04 5.04 4.60 5.36 0.34", "O 158 (Ga2Zn) 3.23 3.07 3.73 3.43 3.93 0.82", "Ga 33 (4 O) 3.24 13.0 -13.5 -13.5 -14.1 0.63", "Zn 56 (3 O) 3.27 51.1 47.0 47.5 -48.3 0.92", "O 130 (InGa2) 3.34 3.79 4.88 4.55 5.06 0.05", "O 106 (In2GaZn) 3.38 3.15 2.80 2.67 2.96 0.78", "Zn 71 (4 O) 3.56 21.8 21.2 21.7 21.6 0.88", "O 98 (In2Ga) 3.76 3.29 3.47 3.27 3.66 0.98", "Ga 27 (5 O) 3.78 9.9 9.2 9.3 9.7 0.72"]}, "run_times": ["r²SCAN ground state, with core levels and field gradients, in VASP, 2 runs (162 to 163 atoms): 578 to 600 s each on 16 vCPUs (AMD EPYC, Intel Xeon).", "LAK ground state, with core levels and field gradients, in VASP (163 atoms): 802 s on 16 vCPUs (Intel Xeon).", "HSE06 ground state, with core levels and field gradients, in VASP (163 atoms): 1,948 s on 16 vCPUs (Intel Xeon)."]}